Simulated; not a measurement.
{"formula": "ZnS", "space_group": "P3m1", "property": "electric field gradients and quadrupole couplings", "method": {"name": "r²SCAN", "program": "dft", "known_error": "In our tests on 74 crystals, 83 quadrupole couplings of various elements lay typically 10% from the measured ones, and within 25% four times in five, though small ones can be far off."}, "notes": ["The gradients are for atoms at rest. Vzz is the tensor's principal value of largest size. A coupling is the size of eQVzz/h, for the isotope's tabulated quadrupole moment Q (Stone, IAEA, INDC(NDS)-0833, 2021). A site's number counts its element's sites in the structure's order.", "The remaining notes are on the crystal's structure and ground state.", "The gap in r²SCAN is typically 20 to 30% too narrow, by our tests."], "structure": {"cell": {"a": 3.81, "c": 62.266}, "sites": [["Zn", "1a", 0, 0, 0], ["Zn", "1a", 0, 0, 0.1001], ["Zn", "1a", 0, 0, 0.2002], ["Zn", "1a", 0, 0, 0.3501], ["Zn", "1a", 0, 0, 0.5001], ["Zn", "1a", 0, 0, 0.6501], ["Zn", "1a", 0, 0, 0.8], ["Zn", "1b", "1/3", "2/3", 0.1501], ["Zn", "1b", "1/3", "2/3", 0.3001], ["Zn", "1b", "1/3", "2/3", 0.45], ["Zn", "1b", "1/3", "2/3", 0.5501], ["Zn", "1b", "1/3", "2/3", 0.7], ["Zn", "1b", "1/3", "2/3", 0.8499], ["Zn", "1b", "1/3", "2/3", 0.95], ["Zn", "1c", "2/3", "1/3", 0.0501], ["Zn", "1c", "2/3", "1/3", 0.2501], ["Zn", "1c", "2/3", "1/3", 0.4001], ["Zn", "1c", "2/3", "1/3", 0.6001], ["Zn", "1c", "2/3", "1/3", 0.75], ["Zn", "1c", "2/3", "1/3", 0.9], ["S", "1a", 0, 0, 0.0626], ["S", "1a", 0, 0, 0.1627], ["S", "1a", 0, 0, 0.3126], ["S", "1a", 0, 0, 0.4625], ["S", "1a", 0, 0, 0.6126], ["S", "1a", 0, 0, 0.7625], ["S", "1a", 0, 0, 0.9625], ["S", "1b", "1/3", "2/3", 0.1126], ["S", "1b", "1/3", "2/3", 0.2626], ["S", "1b", "1/3", "2/3", 0.4125], ["S", "1b", "1/3", "2/3", 0.5126], ["S", "1b", "1/3", "2/3", 0.6626], ["S", "1b", "1/3", "2/3", 0.8125], ["S", "1b", "1/3", "2/3", 0.9126], ["S", "1c", "2/3", "1/3", 0.0125], ["S", "1c", "2/3", "1/3", 0.2127], ["S", "1c", "2/3", "1/3", 0.3626], ["S", "1c", "2/3", "1/3", 0.5626], ["S", "1c", "2/3", "1/3", 0.7125], ["S", "1c", "2/3", "1/3", 0.8625]], "relaxed_in": "r²SCAN", "starting_structure": "a calculated one from the Materials Project"}, "values": {"sites": {"Zn1": {"Vzz_1e21_V_per_m2": 0.04, "asymmetry": 0.0, "Vzz_axis": "along c (towards a neighbouring S)", "isotope": "67Zn", "quadrupole_coupling_size_MHz": 0.117, "highest_NQR_line_MHz": 0.035}, "Zn2": {"Vzz_1e21_V_per_m2": 0.056, "asymmetry": 0.0, "Vzz_axis": "along c (towards a neighbouring S)", "isotope": "67Zn", "quadrupole_coupling_size_MHz": 0.165, "highest_NQR_line_MHz": 0.05}, "Zn3": {"Vzz_1e21_V_per_m2": 0.025, "asymmetry": 0.0, "Vzz_axis": "along c (towards a neighbouring S)", "isotope": "67Zn", "quadrupole_coupling_size_MHz": 0.073, "highest_NQR_line_MHz": 0.022}, "Zn4": {"Vzz_1e21_V_per_m2": 0.008, "asymmetry": 0.0, "Vzz_axis": "along c (towards a neighbouring S)", "isotope": "67Zn", "quadrupole_coupling_size_MHz": 0.023, "highest_NQR_line_MHz": 0.007}, "Zn5": {"Vzz_1e21_V_per_m2": -0.076, "asymmetry": 0.0, "Vzz_axis": "along c (towards a neighbouring S)", "isotope": "67Zn", "quadrupole_coupling_size_MHz": 0.225, "highest_NQR_line_MHz": 0.067}, "Zn6": {"Vzz_1e21_V_per_m2": 0.009, "asymmetry": 0.0, "Vzz_axis": "along c (towards a neighbouring S)", "isotope": "67Zn", "quadrupole_coupling_size_MHz": 0.027, "highest_NQR_line_MHz": 0.008}, "Zn7": {"Vzz_1e21_V_per_m2": 0.01, "asymmetry": 0.0, "Vzz_axis": "along c (towards a neighbouring S)", "isotope": "67Zn", "quadrupole_coupling_size_MHz": 0.03, "highest_NQR_line_MHz": 0.009}, "Zn8": {"Vzz_1e21_V_per_m2": -0.079, "asymmetry": 0.0, "Vzz_axis": "along c (towards a neighbouring S)", "isotope": "67Zn", "quadrupole_coupling_size_MHz": 0.232, "highest_NQR_line_MHz": 0.07}, "Zn9": {"Vzz_1e21_V_per_m2": 0.007, "asymmetry": 0.0, "Vzz_axis": "along c (towards a neighbouring S)", "isotope": "67Zn", "quadrupole_coupling_size_MHz": 0.022, "highest_NQR_line_MHz": 0.007}, "Zn10": {"Vzz_1e21_V_per_m2": 0.04, "asymmetry": 0.0, "Vzz_axis": "along c (towards a neighbouring S)", "isotope": "67Zn", "quadrupole_coupling_size_MHz": 0.118, "highest_NQR_line_MHz": 0.036}, "Zn11": {"Vzz_1e21_V_per_m2": 0.026, "asymmetry": 0.0, "Vzz_axis": "along c (towards a neighbouring S)", "isotope": "67Zn", "quadrupole_coupling_size_MHz": 0.075, "highest_NQR_line_MHz": 0.023}, "Zn12": {"Vzz_1e21_V_per_m2": 0.008, "asymmetry": 0.0, "Vzz_axis": "along c (towards a neighbouring S)", "isotope": "67Zn", "quadrupole_coupling_size_MHz": 0.025, "highest_NQR_line_MHz": 0.007}, "Zn13": {"Vzz_1e21_V_per_m2": 0.041, "asymmetry": 0.0, "Vzz_axis": "along c (towards a neighbouring S)", "isotope": "67Zn", "quadrupole_coupling_size_MHz": 0.121, "highest_NQR_line_MHz": 0.036}, "Zn14": {"Vzz_1e21_V_per_m2": 0.026, "asymmetry": 0.0, "Vzz_axis": "along c (towards a neighbouring S)", "isotope": "67Zn", "quadrupole_coupling_size_MHz": 0.078, "highest_NQR_line_MHz": 0.023}, "Zn15": {"Vzz_1e21_V_per_m2": -0.076, "asymmetry": 0.0, "Vzz_axis": "along c (towards a neighbouring S)", "isotope": "67Zn", "quadrupole_coupling_size_MHz": 0.224, "highest_NQR_line_MHz": 0.067}, "Zn16": {"Vzz_1e21_V_per_m2": 0.007, "asymmetry": 0.0, "Vzz_axis": "along c (towards a neighbouring S)", "isotope": "67Zn", "quadrupole_coupling_size_MHz": 0.021, "highest_NQR_line_MHz": 0.006}, "Zn17": {"Vzz_1e21_V_per_m2": 0.009, "asymmetry": 0.0, "Vzz_axis": "along c (towards a neighbouring S)", "isotope": "67Zn", "quadrupole_coupling_size_MHz": 0.028, "highest_NQR_line_MHz": 0.008}, "Zn18": {"Vzz_1e21_V_per_m2": 0.008, "asymmetry": 0.0, "Vzz_axis": "along c (towards a neighbouring S)", "isotope": "67Zn", "quadrupole_coupling_size_MHz": 0.024, "highest_NQR_line_MHz": 0.007}, "Zn19": {"Vzz_1e21_V_per_m2": 0.009, "asymmetry": 0.0, "Vzz_axis": "along c (towards a neighbouring S)", "isotope": "67Zn", "quadrupole_coupling_size_MHz": 0.027, "highest_NQR_line_MHz": 0.008}, "Zn20": {"Vzz_1e21_V_per_m2": -0.077, "asymmetry": 0.0, "Vzz_axis": "along c (towards a neighbouring S)", "isotope": "67Zn", "quadrupole_coupling_size_MHz": 0.227, "highest_NQR_line_MHz": 0.068}, "S1": {"Vzz_1e21_V_per_m2": 0.084, "asymmetry": 0.0, "isotope": "33S", "quadrupole_coupling_size_MHz": 0.141, "highest_NQR_line_MHz": 0.07}, "S2": {"Vzz_1e21_V_per_m2": 0.074, "asymmetry": 0.0, "isotope": "33S", "quadrupole_coupling_size_MHz": 0.125, "highest_NQR_line_MHz": 0.062}, "S3": {"Vzz_1e21_V_per_m2": 0.0}, "S4": {"Vzz_1e21_V_per_m2": 0.2, "asymmetry": 0.0, "isotope": "33S", "quadrupole_coupling_size_MHz": 0.338, "highest_NQR_line_MHz": 0.169}, "S5": {"Vzz_1e21_V_per_m2": 0.0}, "S6": {"Vzz_1e21_V_per_m2": 0.0}, "S7": {"Vzz_1e21_V_per_m2": 0.01, "asymmetry": 0.0, "isotope": "33S", "quadrupole_coupling_size_MHz": 0.017, "highest_NQR_line_MHz": 0.009}, "S8": {"Vzz_1e21_V_per_m2": 0.198, "asymmetry": 0.0, "isotope": "33S", "quadrupole_coupling_size_MHz": 0.333, "highest_NQR_line_MHz": 0.166}, "S9": {"Vzz_1e21_V_per_m2": 0.0}, "S10": {"Vzz_1e21_V_per_m2": 0.013, "asymmetry": 0.0, "isotope": "33S", "quadrupole_coupling_size_MHz": 0.022, "highest_NQR_line_MHz": 0.011}, "S11": {"Vzz_1e21_V_per_m2": 0.079, "asymmetry": 0.0, "isotope": "33S", "quadrupole_coupling_size_MHz": 0.132, "highest_NQR_line_MHz": 0.066}, "S12": {"Vzz_1e21_V_per_m2": 0.0}, "S13": {"Vzz_1e21_V_per_m2": 0.012, "asymmetry": 0.0, "isotope": "33S", "quadrupole_coupling_size_MHz": 0.02, "highest_NQR_line_MHz": 0.01}, "S14": {"Vzz_1e21_V_per_m2": 0.076, "asymmetry": 0.0, "isotope": "33S", "quadrupole_coupling_size_MHz": 0.128, "highest_NQR_line_MHz": 0.064}, "S15": {"Vzz_1e21_V_per_m2": 0.199, "asymmetry": 0.0, "isotope": "33S", "quadrupole_coupling_size_MHz": 0.333, "highest_NQR_line_MHz": 0.167}, "S16": {"Vzz_1e21_V_per_m2": 0.0}, "S17": {"Vzz_1e21_V_per_m2": 0.0}, "S18": {"Vzz_1e21_V_per_m2": 0.0}, "S19": {"Vzz_1e21_V_per_m2": 0.0}, "S20": {"Vzz_1e21_V_per_m2": 0.199, "asymmetry": 0.0, "isotope": "33S", "quadrupole_coupling_size_MHz": 0.334, "highest_NQR_line_MHz": 0.167}}}, "ground_state": {"method": "r²SCAN", "program": "dft", "energy_above_hull_meV_per_atom": 0, "magnetic_order": "none"}, "notes_on_the_results": {"notes": ["At S3, S5, S6, S9, S12, S16, S17, S18 and S19, Vzz is under 0.005 in size, and is counted as zero."]}, "run_times": {"this_property": ["r²SCAN single point with electric field gradients (40 atoms, 100 k-points): 29 s on 16 vCPUs (AMD EPYC)."]}}